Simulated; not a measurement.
{"formula": "BaCa5Mg6", "space_group": "Cmmm", "property": "plasma frequency and Fermi velocity", "method": {"name": "r²SCAN", "program": "The DFT code and BoltzTraP2 26.3.1", "known_error": "In our tests on 28 metals, its plasma frequencies missed the measured ones by 13% in the median and were mostly too high, most of all in the magnets Fe and FeSn, at 1.7 and 2.6 times the measured."}, "notes": ["BoltzTraP2 interpolated the bands from 4416 irreducible k-points. The sums over the Fermi surface are at 300 K, without spin–orbit coupling. The plasma frequency is Drude's, unscreened. All electrons are taken to have one mean free path λ, which isn't calculated. Correlations that make electrons heavier are left out."], "structure": {"cell": {"a": 5.723, "b": 17.144, "c": 8.073}, "sites": [["Ba", "2a", 0, 0, 0], ["Ca", "2d", 0, 0, 0.5], ["Ca", "4i", 0, 0.3317, 0], ["Ca", "4j", 0, 0.3379, 0.5], ["Mg", "4l", 0, 0.5, 0.2618], ["Mg", "8n", 0, 0.1731, 0.2648]], "relaxed_in": "r²SCAN", "starting_structure": "a calculated one from the Alexandria database"}, "values": {"plasma_frequency_eV": 3.69, "rms_fermi_velocity_1e5_m_per_s": 4.52, "resistivity_times_mean_free_path_1e-16_ohm_m2": 18.0, "lowest_plasma_frequency_eV": 3.3, "highest_plasma_frequency_eV": 4.05, "resistivity_times_mean_free_path_along_best_axis_1e-16_ohm_m2": 14.9, "resistivity_times_mean_free_path_along_worst_axis_1e-16_ohm_m2": 21.7}, "ground_state": {"method": "r²SCAN", "program": "dft", "energy_above_hull_meV_per_atom": 41, "magnetic_order": "none"}, "notes_on_the_results": {"notes": ["The plasma frequency is 4.05 eV along c, 3.70 along b and 3.30 along a, with a root mean square of 3.69. On their own k-mesh, these sums have 0.85 states per eV and atom at the Fermi level.", "The resistivity times λ is 14.9 × 10⁻¹⁶ Ω m² along c, 18.8 along b and 21.7 along a, with a harmonic mean of 18.0."]}, "run_times": {"this_property": ["r²SCAN single point with band energies, 12 runs (12 atoms, 144 k-points): from 10 s (bands at 45 k-points) to 73 s (bands at 2,208 k-points) on 16 vCPUs (AMD EPYC), summing to 6.5 min.", "BoltzTraP2, band interpolation and Boltzmann transport, 5 runs (12 atoms, 10 bands): from 4 s (45 irreducible k-points) to 15 s (1,632 irreducible k-points) on 4 vCPUs (AMD EPYC), summing to 35 s.", "BoltzTraP2, band interpolation and Boltzmann transport (12 atoms, 10 bands, 4,416 irreducible k-points): 93 s on 32 vCPUs (AMD EPYC).", "Together these used 2.6 vCPU-hours."]}}